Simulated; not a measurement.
{"formula": "Sr3Ga3SbSi2O14", "space_group": "P321", "property": "vacancy", "of": {"defect": "O vacancy", "site": ["O", "6g", 0.094, 0.2223, 0.7711], "charge": 0}, "method": {"name": "r²SCAN supercell, relaxed in a fixed cell", "program": "dft", "known_error": "In 25 pure metals the vacancy's energy was 0.3 eV from the measured one on average and up to 1.1 eV off, and O's in twelve oxides 0.8 eV and up to 1.9; no alloy or metallic compound was checked, and of magnetic compounds only two oxides, whose O vacancies were 0.3 and 0.9 eV too high."}, "notes": ["It is in a supercell of 138 atoms that repeats every 10.2 Å.", "In the compound the chemical potential of O is at most its element's, and wherever it is lower, the vacancy costs less by as much.", "Only the neutral defect was calculated, though in a crystal with a gap a charged one may cost less.", "An element's sites are numbered in the order in which the structure lists them.", "The values leave out spin–orbit coupling.", "The remaining notes are on the crystal's structure and ground state.", "The gap in r²SCAN is typically 20 to 30% too narrow, by our tests."], "values": {"formation_energy_with_its_atom_put_in_its_element_eV": 4.31, "the_same_with_no_atom_moved_eV": 4.89, "element_as": "O₂ molecules", "change_of_net_moment_muB": 0.0}, "structure": {"cell": {"a": 8.286, "c": 5.091}, "sites": [["Sr", "3e", 0.4324, 0, 0], ["Ga", "3f", 0.7493, 0, 0.5], ["Sb", "1a", 0, 0, 0], ["Si", "2d", "1/3", "2/3", 0.4674], ["O", "2d", "1/3", "2/3", 0.7812], ["O", "6g", 0.094, 0.2223, 0.7711], ["O", "6g", 0.1681, 0.6952, 0.3348]], "relaxed_in": "r²SCAN", "starting_structure": "a calculated one from the Materials Cloud three-dimensional crystals database, as copied in the data set Massive Atomic Diversity"}, "ground_state": {"method": "r²SCAN", "program": "dft", "energy_above_hull_meV_per_atom": 0, "magnetic_order": "none"}, "notes_on_the_results": {"notes": ["Of the sites that DFT relaxed, the cheapest is O2.", "Relaxing moves the nearest atoms: 1 Ga by 0.20 Å inwards; 1 Sb by 0.19 Å inwards. The only distance that shortens by 0.4 Å or more, to under 3.6 Å, is Ga–Sb, from 3.29 to 2.85 Å.", "The crystal's gap in r²SCAN is 4.38 eV, and the vacancy leaves 2.0 electrons in it, about 1.1 eV above the valence band.", "A learned potential (PET-OMat) gave DFT its first guesses, and found no other low minimum by pushing the atoms around this vacancy. Also relaxed: O3, 0.98 eV higher (its largest move is Ga's 0.42 Å, its shortest new contact is Ga–Si at 2.53 Å and its highest filled level lies about 1.0 eV above the valence band). A further site was relaxed only with that potential, which puts O1 higher, though it can misrank them."]}, "run_times": {"this_property": ["The learned potential PET-OMat, relaxations of a supercell with a vacancy (137 atoms, 3 defect positions): 4.6 min on 16 vCPUs (AMD EPYC).", "r²SCAN relaxation in a fixed cell, 4 runs (2×2×2 k-mesh): from 86 s (138 atoms, 6 steps) to 2.1 min (137 atoms, 6 steps) on 16 vCPUs (AMD EPYC), summing to 6.7 min.", "r²SCAN single point, 9 runs (137 atoms): from 48 s (2×2×2 k-mesh) to 2.3 min (2×2×2 k-mesh, spin-polarised) on 16 vCPUs (AMD EPYC), summing to 15 min.", "r²SCAN single point, 2 runs (23 atoms): 20 s (48 k-points) and 25 s (72 k-points) on 4 vCPUs (AMD EPYC).", "Together these used 6.9 vCPU-hours.", "Its runs, timed or not, include those on the perfect crystal, but not any shared ones behind its element's energy."]}}